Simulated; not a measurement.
{"formula": "LiSm2FeO6", "space_group": "R-3", "property": "electric field gradients and quadrupole couplings", "method": {"name": "r²SCAN+U (U = 2.5 eV on Fe)", "program": "our DFT code", "known_error": "In our tests on 74 crystals, none a known magnet or with a U, 83 quadrupole couplings lay typically 10% from the measured ones, but small ones can be far off, and in four salts with nearly degenerate d orbitals Fe's Mössbauer splittings were mostly 1.6 to 3 times too large."}, "notes": ["The gradients are for atoms at rest. Vzz is the tensor's principal value of largest size. A coupling is the size of eQVzz/h, for the isotope's tabulated quadrupole moment Q (Stone, IAEA, INDC(NDS)-0833, 2021).", "The gradients are those of the magnetic state, whose order, uneven filling of the orbitals or slight distortion can give a site a gradient or an asymmetry that the structure's symmetry forbids. Where it makes a site's atoms differ, the largest is given. An NQR line leaves out the hyperfine field of that order, which would split it.", "Any hyperfine field from the 4f moments of Sm is left out.", "The remaining notes are on the crystal's structure and ground state.", "Sm is calculated as trivalent, with its 4f electrons held in the core, so their moment and levels are left out. Its PAW file is pslibrary's, regenerated with an added f projector that was set by agreement with VASP.", "Sm's empty 4f level may really lie below the conduction band, and narrow the gap.", "In our tests on oxides, the gap in r²SCAN with a U missed measured ones by 0.5 eV on average, and was about as often too wide as too narrow.", "r²SCAN+U can choose the wrong magnetic order, or give one to a crystal that really has none."], "values": {"sites": {"Li": {"Vzz_1e21_V_per_m2": 0.071, "asymmetry": 0.0, "Vzz_axis": "along c", "isotope": "7Li", "quadrupole_coupling_size_MHz": 0.068, "highest_NQR_line_MHz": 0.034}, "Sm": {"Vzz_1e21_V_per_m2": null}, "Fe": {"Vzz_1e21_V_per_m2": 0.54, "asymmetry": 0.13}, "O": {"Vzz_1e21_V_per_m2": 8.0, "asymmetry": 0.28, "isotope": "17O", "quadrupole_coupling_size_MHz": 4.95, "highest_NQR_line_MHz": 1.46}}}, "structure": {"cell": {"a": 5.408, "c": 12.647}, "sites": [["Li", "3a", 0, 0, 0], ["Sm", "6c", 0, 0, 0.2503], ["Fe", "3b", 0, 0, 0.5], ["O", "18f", 0.0192, 0.439, 0.2489]], "relaxed_in": "r²SCAN+U (U = 2.5 eV on Fe)", "starting_structure": "a guess, made by putting other elements into another crystal's structure, and relaxing or resizing it with learned potentials"}, "ground_state": {"method": "r²SCAN+U", "program": "our DFT code", "energy_above_hull_meV_per_atom": 8, "magnetic_order_without_4f_moments": "antiferromagnetic"}, "notes_on_the_results": {"notes": ["In 10²¹ V/m², Vzz comes out as +11.2 (asymmetry 0.00) at Sm. That isn't given as a value, since the 4f electrons are frozen as a round shell, which leaves out their own gradient."]}, "run_times": {"this_property": ["Our DFT code, r²SCAN+U single point with electric field gradients (20 atoms, 216 k-points, spin-polarised): 27 s on 16 vCPUs (AMD EPYC)."]}}